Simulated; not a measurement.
{"formula": "BiTeCl", "space_group": "P6_3mc", "property": "the gap in a hybrid whose exact exchange follows the crystal's screening at every distance", "method": {"name": "a range-separated dielectric-dependent hybrid, starting from the crystal as relaxed in r²SCAN+rVV10", "program": "dft", "run_in": "DD-RSH-CAM with spin–orbit coupling", "in_general": "DD-RSH-CAM (Chen et al., 2018, Phys. Rev. Materials 2, 073803) has full exact exchange at short range, and at long range a share 1/ε∞, by r²SCAN. Elements beyond Ni bring spin–orbit coupling, except beside some lanthanides. Zero-point motion is omitted. On 37 semiconductors without O or Cu, at measured cells, its mean error was 0.16 eV, and plain HSE06's 0.22. Many oxides' gaps are 0.5 to 1 eV too wide. The DFT code gives the permittivity, the screening and the levels. Our own scripts fit the range, and find the band edges, taking levels between the k-mesh's points from a like hybrid of shorter range."}, "caution": "Some of these results are doubtful; see the notes after them.", "values": {"band_gap_by_DD-RSH-CAM_in_eV": 1.02, "excess_of_the_least_direct_gap_over_the_band_gap_by_DD-RSH-CAM_in_eV": 0.04, "electronic_permittivity_by_r²SCAN": 8.31, "inverse_range_of_the_screening_in_Å⁻¹": 1.15}, "structure": {"cell": {"a": 4.257, "c": 12.628}, "sites": [["Bi", "2b", "1/3", "2/3", 0], ["Te", "2b", "1/3", "2/3", 0.3619], ["Cl", "2a", 0, 0, 0.1324]], "relaxed_in": "r²SCAN+rVV10", "starting_structure": "a calculated one from the Materials Project"}, "notes_on_the_results": {"notes": ["The DFT code calculated the crystal as relaxed in r²SCAN+rVV10, with no atom moved, and made its orbitals self-consistent in the dielectric-dependent hybrid DD-RSH-CAM. Here its share of exact exchange falls from 100% at short range to 12.0% at long range, and the rest is PBE's. The share is half way down when two electrons are 0.41 Å apart.", "The share at long range is the inverse of the electronic permittivity, which by perturbation theory in r²SCAN is 8.31, the mean of the principal values 5.37, 9.78 and 9.78. One share is a rough description of screening that differs so much by direction.", "The inverse range, μ = 1.15 Å⁻¹, is fitted to the screening, as calculated at 846 wavevectors in the random-phase approximation on r²SCAN's bands.", "Band gap in DD-RSH-CAM, with spin–orbit coupling: 1.02 eV, indirect, from a point near k = (0.04, 0, 0) to a point near k = (0.01, 0.01, 0). At their nearest, the two edges' k-points lie 0.04 Å⁻¹ apart. The least direct gap is 1.06 eV, at a point near k = (0.01, 0.01, 0). Without the coupling the band gap is 1.96 eV. Here k is in the reciprocal axes of the conventional cell."]}, "run_times": {"this_calculation": ["r²SCAN DFPT permittivity and Born charges with their ground state (6 atoms, 147 k-points, further k-points of its own for the field's response): 1.9 min on 4 vCPUs (AMD EPYC).", "RPA@r²SCAN dielectric matrix at one q-point with its ground state (6 atoms, 4 k-points, 827 empty bands, 150 eV screening cutoff): 8 s on 16 vCPUs (AMD EPYC).", "DD-RSH-CAM single point (6 atoms, 54 k-points): 32 s on 16 vCPUs (Intel Xeon).", "DD-RSH-CAM's screened stand-in single point with band energies (6 atoms, 54 k-points, bands at 2 k-points): 25 s on 16 vCPUs (AMD EPYC).", "r²SCAN+SOC single point with band energies (6 atoms, 50 k-points, with a search for the band edges over many further k-points): 9 s on 16 vCPUs (Intel Xeon).", "DD-RSH-CAM+SOC single point (6 atoms, 54 k-points): 5.0 min on 16 vCPUs (Intel Xeon).", "DD-RSH-CAM's screened stand-in+SOC single point with band energies (6 atoms, 54 k-points, bands at 3 k-points): 2.7 min on 16 vCPUs (AMD EPYC).", "Together these used 2.5 vCPU-hours."]}}